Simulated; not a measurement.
{"formula": "NiRh4CuAl2", "space_group": "P4/mmm", "property": "plasma frequency and Fermi velocity", "method": {"name": "r²SCAN", "program": "The DFT code and BoltzTraP2 26.3.1", "known_error": "In our tests on 28 metals, its plasma frequencies missed the measured ones by 13% in the median and were mostly too high, most of all in the magnets Fe and FeSn, at 1.7 and 2.6 times the measured."}, "notes": ["BoltzTraP2 interpolated the bands from 468 irreducible k-points. The sums over the Fermi surface are at 300 K, without spin–orbit coupling. The plasma frequency is Drude's, unscreened. All electrons are taken to have one mean free path λ, which isn't calculated. Correlations that make electrons heavier are left out.", "These are the figures of the magnetic order that is given, and can change much with that order.", "The remaining notes are on the crystal's structure and ground state.", "r²SCAN can give a metal moments that are too large, or that the real one lacks, and can choose the wrong order."], "values": {"plasma_frequency_eV": 4.82, "rms_fermi_velocity_1e5_m_per_s": 5.08, "resistivity_times_mean_free_path_1e-16_ohm_m2": 12.4, "lowest_plasma_frequency_eV": 4.62, "highest_plasma_frequency_eV": 4.92, "resistivity_times_mean_free_path_along_best_axis_1e-16_ohm_m2": 11.8, "resistivity_times_mean_free_path_along_worst_axis_1e-16_ohm_m2": 13.6, "spin_polarisation_of_current_percent": 43}, "structure": {"cell": {"a": 4.177, "c": 5.922}, "sites": [["Ni", "1a", 0, 0, 0], ["Rh", "4i", 0, 0.5, 0.2474], ["Cu", "1d", 0.5, 0.5, 0.5], ["Al", "1b", 0, 0, 0.5], ["Al", "1c", 0.5, 0.5, 0]], "relaxed_in": "r²SCAN", "starting_structure": "a calculated one from the Open Quantum Materials Database"}, "ground_state": {"method": "r²SCAN", "program": "dft", "energy_above_hull_meV_per_atom": 33, "magnetic_order": "ferromagnetic"}, "notes_on_the_results": {"notes": ["The plasma frequency is 4.92 eV in the ab plane and 4.62 along c, with a root mean square of 4.82.", "The resistivity times λ is 11.8 × 10⁻¹⁶ Ω m² in the ab plane and 13.6 along c, with a harmonic mean of 12.4.", "The mean plasma frequency is 4.08 eV for the majority spin and 2.58 eV for the minority spin, which add in squares. In these sums the two spins have 0.21 and 0.24 states per eV and atom, with root-mean-square velocities of 6.26 and 3.73 × 10⁵ m/s. With one relaxation time, the current's spin polarisation is 43%, in favour of the majority spin."]}, "run_times": {"this_property": ["r²SCAN single point with band energies, 5 runs (8 atoms, 1,152 k-points, spin-polarised): from 13 s (bands at 84 k-points) to 20 s (bands at 320 k-points) on 16 vCPUs (AMD EPYC), summing to 86 s.", "BoltzTraP2, band interpolation and Boltzmann transport, 3 runs (8 atoms, 16 bands): from 22 s (468 irreducible k-points) to 23 s (189 irreducible k-points) on 4 vCPUs (Intel Xeon), summing to 68 s.", "Together these used 27 vCPU-minutes."]}}